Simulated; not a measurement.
{"formula": "NiCr3(PO4)6", "space_group": "P1", "property": "Bader charges", "method": {"name": "r²SCAN+U (U = 2.4 eV on Ni and 1 eV on Cr), with Bader's analysis of the density", "program": "our DFT code", "known_error": "In our tests on over 100 crystals, our DFT code's and VASP's mean charges of an element differed by 0.01 e in the median, and by about 0.3 e at most, in perchlorates, where our DFT code's match a calculation with all the electrons."}, "notes": ["Sites are numbered by element in the order of the structure's list, and are given only where an element's atoms differ by 0.05 e or more.", "A Bader charge is not an oxidation state: in a salt it's usually smaller, and in an alloy it also counts how the atoms share the space.", "Our own script averages the atoms' charges, and gives any maximum of the density on a bond between two like atoms of a non-metal or metalloid to those atoms.", "Electrons between the atoms, as in an electride, count as an atom's unless the density has a maximum there.", "The remaining notes are on the crystal's structure and ground state.", "r²SCAN+U can choose the wrong magnetic order, or give one to a crystal that really has none.", "With a U, an order of the d orbitals can distort a crystal far more than it really does."], "caution": "The crystal's structure or ground state is in some doubt; see the notes after the results.", "structure": {"cell": {"a": 8.146, "b": 8.156, "c": 8.529, "alpha": 61.63, "beta": 61.58, "gamma": 60.09}, "sites": [["Ni", "1a", 0, 0, 0], ["Cr", "1a", 0.2194, 0.2121, 0.3529], ["Cr", "1a", 0.4905, 0.494, 0.5196], ["Cr", "1a", 0.7118, 0.7061, 0.874], ["P", "1a", 0.1051, 0.8209, 0.6929], ["P", "1a", 0.3216, 0.6056, 0.1839], ["P", "1a", 0.382, 0.1021, 0.6925], ["P", "1a", 0.6077, 0.8856, 0.1866], ["P", "1a", 0.8233, 0.3785, 0.6916], ["P", "1a", 0.8872, 0.3214, 0.1851], ["O", "1a", 0.0927, 0.2423, 0.2111], ["O", "1a", 0.1348, 0.8279, 0.8531], ["O", "1a", 0.1643, 0.9751, 0.5067], ["O", "1a", 0.1754, 0.8172, 0.1534], ["O", "1a", 0.1801, 0.1401, 0.8464], ["O", "1a", 0.2471, 0.4574, 0.2015], ["O", "1a", 0.2515, 0.6138, 0.6732], ["O", "1a", 0.3521, 0.1598, 0.5041], ["O", "1a", 0.3548, 0.5401, 0.3715], ["O", "1a", 0.4597, 0.0951, 0.1979], ["O", "1a", 0.4625, 0.2477, 0.6721], ["O", "1a", 0.5273, 0.5762, 0.032], ["O", "1a", 0.5326, 0.8922, 0.7279], ["O", "1a", 0.5398, 0.733, 0.3732], ["O", "1a", 0.5844, 0.8659, 0.0282], ["O", "1a", 0.6173, 0.4576, 0.6722], ["O", "1a", 0.7296, 0.3592, 0.369], ["O", "1a", 0.8166, 0.856, 0.1611], ["O", "1a", 0.8269, 0.1823, 0.853], ["O", "1a", 0.8398, 0.532, 0.7331], ["O", "1a", 0.8593, 0.1666, 0.1596], ["O", "1a", 0.8813, 0.5173, 0.0259], ["O", "1a", 0.8951, 0.8394, 0.7269], ["O", "1a", 0.9823, 0.3536, 0.5059]], "relaxed_in": "r²SCAN+U (U = 2.4 eV on Ni and 1 eV on Cr)", "starting_structure": "a calculated one from the Alexandria database"}, "values": {"mean_charges_e": {"Ni": 1.65, "Cr": 2.26, "P": 3.9, "O": -1.33}, "charges_of_unlike_sites_e": {"Cr1": 2.3, "Cr2": 2.26, "Cr3": 2.24, "O1": -1.25, "O2": -1.32, "O3": -1.37, "O4": -1.35, "O5": -1.31, "O6": -1.33, "O7": -1.27, "O8": -1.3, "O9": -1.3, "O10": -1.29, "O11": -1.3, "O12": -1.34, "O13": -1.4, "O14": -1.33, "O15": -1.35, "O16": -1.29, "O17": -1.33, "O18": -1.34, "O19": -1.3, "O20": -1.35, "O21": -1.34, "O22": -1.37, "O23": -1.36, "O24": -1.37}, "mean_basin_volumes_Å3": {"Ni": 7.1, "Cr": 6.4, "P": 2.8, "O": 14.9}}, "ground_state": {"method": "r²SCAN+U", "program": "our DFT code", "energy_above_hull_meV_per_atom": 123, "magnetic_order": "ferromagnetic"}, "notes_on_the_results": {"notes": ["The basins leave out 3% of the cell, where the density is under 0.001 electrons per bohr³.", "The remaining notes are on the crystal's structure and ground state.", "The crystal's relaxation began in space group R3 with 34 atoms in the primitive cell, and didn't keep that symmetry.", "The crystal comes out as a metal with its U, which suits insulators: a U favours moments, and an order of charges or orbitals that would open a gap can be missed."]}, "run_times": {"this_property": ["Our DFT code, r²SCAN+U single point with Bader charges (34 atoms, 6×6×6 k-mesh, spin-polarised): 6.2 min on 16 vCPUs (AMD EPYC)."]}}